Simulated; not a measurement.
{"formula": "TiBr2", "space_group": "P6_3mc", "property": "magnetic ground state among collinear orders", "method": {"name": "r²SCAN+U+rVV10 (U = 1.4 eV on Ti)", "program": "dft", "known_error": "On oxides and halides with a U in our tests, it told rightly whether a magnet has a net moment or is an antiferromagnet in 158 of 184, missed measured ordered moments by 0.3 μB on average, and gave an order to 10 of 11 that really have none. Its competing phases and elements may have used any of our builds. Put on one zero, their energies agreed within 0.13 meV per atom in nine of ten, but about one magnetic run in fifty ended in another state."}, "notes": ["The moments are spins alone, and a site's is that within a sphere whose radius is about 0.4 of its atom's shortest bond.", "In our tests on five chlorides and bromides, the gap in r²SCAN with a U was up to 1.5 eV too narrow."], "caution": "Some of these results are doubtful; see the notes after them.", "values": {"magnetic_order": "antiferromagnetic", "kind_of_order_is_decided_in_this_method": true, "net_moment_μB_per_formula_unit": 0.0, "site_moments_μB": {"Ti": [1.61, -1.61]}, "list_of_orders": [{"order": "spins opposed in 2/3 of the Ti–Ti pairs at 3.92 Å, half at 6.60 Å and 2/3 at 6.79 Å", "energy_meV_per_magnetic_atom": -17.1}, {"order": "the ground state's order (spins opposed in 2/3 of the Ti–Ti pairs at 3.92 Å, 1/3 at 6.60 Å and 2/3 at 6.79 Å)", "energy_meV_per_magnetic_atom": -17.0}, {"order": "spins opposed in 2/3 of the Ti–Ti pairs at 3.92 Å, 2/3 at 6.60 Å and 2/3 at 6.79 Å", "energy_meV_per_magnetic_atom": -17.0}, {"order": "spins opposed in 2/3 of the Ti–Ti pairs at 3.92 Å, 1/3 at 6.60 Å and 1/3 at 6.79 Å", "energy_meV_per_magnetic_atom": -15.6}, {"order": "parallel spins", "energy_meV_per_magnetic_atom": 0}]}, "structure": {"cell": {"a": 3.893, "c": 12.475}, "sites": [["Ti", "2b", "1/3", "2/3", 0], ["Br", "2a", 0, 0, 0.1218], ["Br", "2b", "1/3", "2/3", 0.3783]], "relaxed_in": "r²SCAN+U+rVV10 (U = 1.4 eV on Ti)", "starting_structure": "a calculated one from the Open Quantum Materials Database"}, "ground_state": {"method": "r²SCAN+U+rVV10", "program": "dft", "energy_above_hull_meV_per_atom": 0}, "notes_on_the_results": {"notes": ["By their coarse meshes of k-points, the list's energies can be several meV off.", "The crystal's relaxation moved far from the starting structure.", "The crystal's relaxation began in space group Pmn2_1 with 12 atoms in the primitive cell, and ended within 0.03 Å of the higher symmetry of space group P6_3mc.", "The lowest calculated mixture of competing phases rests on the fitted energy of Ti, with which that metal's compounds are usually off by 0.1 eV for each of its atoms, and seldom by over 0.3. Alloys and other metal-rich compounds of Ti are left out in r²SCAN+U+rVV10, and one of them might lower the mixture.", "Spins are opposed in 2/3 of the Ti–Ti pairs at 3.89 Å. The spins form (1 −1 0) layers 1.1 to 2.3 Å apart, two up and two down.", "This is the lowest state found from 20 collinear starts. The list's distances and energies, per Ti, are from rougher runs with fewer k-points, on the structure relaxed from parallel spins. With the two compared states relaxed and with the full k-points, this state lies 18.9 meV per Ti below parallel spins. The list leaves out further states, from −15.6 up.", "The electrons with a U may settle in several states, and this is the lowest that a search found in this cell. A run that starts from free atoms' orbitals, with high parallel spins, ends instead in another insulating state. That lies 25 meV per atom above the lowest state that a search of the orbitals finds, with both on a starting guess that a learned potential had relaxed and DFT hadn't."]}}